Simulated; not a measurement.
{"formula": "Sr6SeS5", "space_group": "C2/m", "property": "point defect", "of": {"defect": "N on Se's site"}, "method": {"name": "HSE06 supercell at one k-point, with the atoms held where r²SCAN+rVV10 left them after a search in PBEsol, and corrected for its size", "program": "VASP 6.6.1, with our DFT code for the band gap and the permittivities, and pydefect 0.10.1 for the correction"}, "notes": ["Charges from +1 to −1 were calculated, in a supercell of 48 atoms whose images lie 11.3 Å apart. There, at one mean-value k-point, away from Γ, VASP relaxed ten defect structures with PBEsol, and then, with r²SCAN+rVV10, the best at each charge that the defect held. A relaxation stops, often at its first step in the second functional, once it is predicted to gain under 4 meV more in the first or 8 meV in the second, and that gain is counted. One that runs out of steps may have up to 50 meV left. The size correction (after Kumagai and Oba) uses a static permittivity of 10.3.", "Each charge's spin was chosen at a k-point that splits degenerate levels, and in PBEsol unless another came close there, so a higher one may be the true one. Only the nearest neighbours are listed, so longer bonds may be left out.", "The remaining notes are on the crystal's structure and ground state.", "The gap in r²SCAN+rVV10 is typically 20 to 30% too narrow, by our tests."], "caution": "Some of these results are doubtful; see the notes after them.", "values": {"host_band_gap_eV": 3.35, "stable_charges": [1, 0, -1], "transition_levels": [{"charges": "+1/0", "above_valence_band_eV": 0.81, "below_conduction_band_eV": 2.55}, {"charges": "0/-1", "above_valence_band_eV": 1.78, "below_conduction_band_eV": 1.58}]}, "structure": {"cell": {"a": 7.416, "b": 12.844, "c": 7.414, "beta": 109.48}, "sites": [["Sr", "4i", 0.2543, 0, 0.7466], ["Sr", "8j", 0.2464, 0.3306, 0.7477], ["Se", "2a", 0, 0, 0], ["S", "2d", 0, 0.5, 0.5], ["S", "4g", 0, 0.3333, 0], ["S", "4h", 0, 0.1659, 0.5]], "relaxed_in": "r²SCAN+rVV10", "starting_structure": "a calculated one from the Alexandria database"}, "ground_state": {"method": "r²SCAN+rVV10", "program": "our DFT code", "energy_above_hull_meV_per_atom": 4, "magnetic_order": "none"}, "notes_on_the_results": {"notes": ["VASP then ran HSE06 on three of the defect's structures and on the perfect cell, with the atoms held. Those are the states that were stable in r²SCAN or might become so, and the hybrid hasn't tested any other charge. The valence-band top is the perfect cell's highest level, moved by r²SCAN's step from its k-point to the true top, and the gap of 3.4 eV is HSE06's by our DFT code.", "As the Fermi level rises through the gap, the defect's charge goes from +1 to 0, then −1. (+1/0) lies 0.81 eV above the valence-band top and 2.55 eV below the conduction-band bottom. (0/−1) lies 1.78 eV above the valence-band top and 1.58 eV below the conduction-band bottom.", "Counting from the valence-band top, the study from r²SCAN+rVV10's energies, in the same gap, has (+1/0) at 0.65 eV; (0/−1) at 1.70 eV.", "At a charge of −1, it has 6 Sr at 2.74 Å, where Se had 6 Sr at 3.07 Å. At a charge of 0, with one unpaired electron and 94% of the atoms' spin on one N, it has 6 Sr at 2.90 Å, where Se had 6 Sr at 3.07 Å. At a charge of +1, with two unpaired electrons and 94% of the atoms' spin on one N, it has 6 Sr at 3.06 to 3.10 Å, where Se had 6 Sr at 3.07 Å.", "HSE06 often makes so wide a gap too narrow, by a few tenths of an eV or, in the widest, by over 2 eV, so levels may lie further from one edge or both than is given, and one just inside the true gap may be missed."], "on_the_method": {"known_error": "Only two deep acceptors' levels were checked, which were 0.06 and 0.13 eV deeper than measured."}}, "run_times": {"this_property": ["Our DFT code, r²SCAN single point, 2 runs (12 atoms): 9 s (3×3×3 k-mesh) and 21 s (5×5×5 k-mesh) on 4 vCPUs (AMD EPYC).", "Our DFT code, r²SCAN single point with band energies (12 atoms, 3×3×3 k-mesh, bands at 77 k-points): 9 s on 16 vCPUs (AMD EPYC).", "Our DFT code, r²SCAN single point with band energies, 2 runs (12 atoms, 3×3×3 k-mesh): 11 s (bands at 17 k-points) and 13 s (bands at 18 k-points) on 4 vCPUs (AMD EPYC).", "Our DFT code, HSE06 single point with band energies, 2 runs (12 atoms, 3×3×3 k-mesh): 45 s (bands at 3 k-points) and 54 s (bands at 1 k-point) on 16 vCPUs (AMD EPYC).", "Our DFT code, r²SCAN single point with band energies (12 atoms, 4×4×4 k-mesh, bands at 4 k-points): 11 s on 4 vCPUs (AMD EPYC).", "Our DFT code, r²SCAN DFPT Γ-point phonons, permittivity and Born charges with their ground state (12 atoms, 3×3×3 k-mesh, further k-points of its own for the field's response): 36 s on 16 vCPUs (AMD EPYC).", "pydefect, finite-size charge corrections, 11 runs: 2 to 3 s each on 4 vCPUs, summing to 24 s.", "Its runs, timed or not, include those on the perfect crystal, and the semilocal search for the defect's structures."]}}